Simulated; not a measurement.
{"formula": "Y2Ag2Te3S", "space_group": "Cm", "property": "orbital make-up of the electronic states", "method": {"name": "r²SCAN+rVV10, with Löwdin's projections of the states", "program": "our DFT code", "known_error": "In our tests on 61 crystals, our DFT code and VASP agreed within 0.05 eV on a centre and 1 point on a share nine times in ten, but another choice of orbitals often changes a share by 10 to 60% of itself, and typically moves a centre by 0.1 eV, or by 0.3 for an early metal's d and 0.7 for a metal's p."}, "notes": ["Our DFT code projects the states on free atoms' orbitals, made orthogonal by Löwdin's method, and our own script averages over energy, so counts and shares are approximate.", "A shell's centre is the mean energy of the middle 80% of its filled states, over all its element's atoms, and its marks are the means around their 10% and 90% points. Its count includes its share of the bonds, so a formally empty shell has one too.", "Energies are from the valence-band top, and states are counted down to −12 eV, or −17 for Y 4d, Te 5s, Te 5p and S 3p. A shell may have gaps between its marks, so its centre is a mean and needn't be a level. Weight in a distant band can pull a mark far out, and the centre too.", "The shares of the highest filled and the lowest empty state are means over any states that are degenerate with them. Those within 0.3 eV can differ, since a flatter band nearby can outweigh that state.", "The rest of the states lies in shells that aren't named, such as most elements' outer s, or in no orbital, as between the atoms. Most metals' empty p shells aren't projected on, so their neighbours' counts and shares take in part of that weight.", "The d shell of Y is wide enough to take in part of the neighbours' states, so its weight in the filled states can be too high.", "These states are calculated without spin–orbit coupling, which would split Te 5p.", "The remaining notes are on the crystal's structure and ground state.", "r²SCAN+rVV10 puts Cu's and Ag's filled d levels too high, so such a compound's gap is typically 0.6 to 1.1 eV too narrow, and can close."], "values": {"filled_shells": {"Ag 4d": {"electrons_per_atom": 9.9, "centre_eV": -4.32, "lower_mark_eV": -5.0, "upper_mark_eV": -2.8}, "Y 4d": {"electrons_per_atom": 1.9, "centre_eV": null, "lower_mark_eV": null, "upper_mark_eV": -1.4}, "Te 5s": {"electrons_per_atom": 1.7, "centre_eV": -11.29, "lower_mark_eV": -11.7, "upper_mark_eV": -9.4}, "Te 5p": {"electrons_per_atom": 4.7, "centre_eV": -2.77, "lower_mark_eV": -4.9, "upper_mark_eV": -1.0}, "S 3p": {"electrons_per_atom": 4.8, "centre_eV": -3.59, "lower_mark_eV": -5.0, "upper_mark_eV": -1.7}}, "shares_within_0.3_eV_of_the_valence_band_top_percent": {"Te 5p": 77, "Ag 4d": 10, "Y 4d": 4, "S 3p": 4, "the rest": 4}, "shares_within_0.3_eV_of_the_conduction_band_bottom_percent": {"Y 4d": 71, "Te 5p": 6, "Te 5s": 1, "Ag 4d": 1, "S 3p": 1, "the rest": 19}, "shares_of_the_highest_filled_state_percent": {"Te 5p": 80, "Ag 4d": 10, "Y 4d": 4, "S 3p": 3, "the rest": 3}, "shares_of_the_lowest_empty_state_percent": {"Y 4d": 56, "Te 5p": 7, "Te 5s": 4, "Ag 4d": 2, "S 3p": 2, "the rest": 29}}, "structure": {"cell": {"a": 9.534, "b": 10.272, "c": 4.444, "beta": 91.06}, "sites": [["Ag", "4b", 0, 0.2463, 0], ["Y", "2a", 0.2503, 0, 0.1701], ["Y", "2a", 0.7044, 0, 0.7439], ["Te", "2a", 0.9336, 0, 0.2515], ["Te", "4b", 0.247, 0.2061, 0.677], ["S", "2a", 0.5349, 0, 0.2274]], "relaxed_in": "r²SCAN+rVV10", "starting_structure": "a calculated one from the Open Quantum Materials Database"}, "ground_state": {"method": "r²SCAN+rVV10", "program": "our DFT code", "energy_above_hull_meV_per_atom": 49, "magnetic_order": "none"}, "notes_on_the_results": {"notes": ["Part of Y 4d lies far down, among the s bands, which pull its lower mark down to −10.0 eV, and can pull its centre too, which comes out at −3.64 eV, so neither is given as a value."]}, "run_times": {"this_property": ["Our DFT code, r²SCAN+rVV10 single point with density of states (8 atoms, 175 k-points, 832-point k-mesh for the density of states): 55 s on 16 vCPUs (AMD EPYC)."]}}